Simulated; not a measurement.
{"material": "amorphous La₂O₃", "defect": "Ge in place of La", "method": "These results are calculated by density functional theory, in the hybrid HSE06 unless a key names another functional. The film is modelled by 6 periodic cells, with no surface, which were chosen from 9 for a low energy and a wide gap. First the learned potential PET-MAD-S 1.6 quenched them from the melt at about 400 K/ps, with springs to keep hot anions from pairing. r²SCAN then aged each by keeping whichever of over 100 local disturbances lowered it, and r²SCAN+rVV10 relaxed it to zero stress. Plain r²SCAN then relaxed its atoms once more. Each site is a random La atom of a cell. The film only relaxes about the defect, and isn't melted or annealed with it, so an impurity that was there during growth may be bonded otherwise. Our plane-wave PAW DFT code relaxed each charge at fixed volume and spin, first in r²SCAN (500 eV) from distorted starts and from the neighbouring charges' structures, and then in HSE06 (450 eV) from the best of those, at Γ. Spin–orbit coupling and zero-point motion are left out. Charged cells have Kumagai and Oba's correction, and vertical levels that of Gake et al., both in our own code, with the film's dielectric constants from perturbation theory in r²SCAN, at Γ in one to three of its cells.", "known_error": "In our tests, mostly on vacancies, H and main-group guests in oxides and nitrides, a site's thermodynamic level in HSE06 moved by 0.05 eV in VASP at the same structures (root mean square), by 0.2 in a cell four times as large, and by 0.2 with 60% more starts, which moved a mean of six sites by 0.1. Most hardly moved, and a few by 1 eV or more. Those starts moved HSE06's vertical levels by 0.4 eV, and formation energies in both HSE06 and r²SCAN by 0.2, apart from two sites in Si₃N₄. Where we compared them, HSE06's gaps of such cells lay from about 1.5 eV under measured ones (SiO₂ and AlN) to about 1 over (Nb₂O₅), so whether a level near an edge is in a real film's gap isn't settled.", "check_against_measurements": "In HSE06, eleven vertical levels in amorphous oxides were 0.9 eV from measured absorption, photoemission and detrapping energies (root mean square), which misses our bar of 0.6, though an absorption also has the attraction that these leave out. The error in a change was 1.2 eV, against 2.1 for predicting none. HSE06's thermodynamic levels in two silicate glasses failed against redox potentials in melts: under 80% of pairs were in order, and changes were worse than predicting none. A melt compensates each charge and these cells don't, and the errors follow the defect's charge, by about 1 eV for each unit.", "definitions": "A level is the Fermi level at which two relaxed charges are equal in energy, whatever barrier lies between them. A vertical level keeps the atoms of its first charge, and has no attraction between electron and hole. Each method's edges are its own highest filled and lowest empty levels of the same cell with nothing added. They can be tail states, and they and the film's own traps can lie on the miscoordinated atoms that a fast quench leaves. U is the level at which a charge gains an electron less that at which it loses one. It is given only at sites where every carrier is on or beside the defect, and the spin on the Ge changes in both steps with no bond between anions made or broken, so its mean needn't be the difference of the mean levels. A carrier counts as spread if under about half of it lies in a sphere of 15 atoms' volume. So small a cell can't hold a shallow, hydrogen-like state. A state with no unpaired electron is spin-restricted. Each method has its own state of each charge, which is the lowest that it found, except that one with a spread carrier has to be 0.7 eV lower to count, and one with a carrier trapped elsewhere 0.5 eV. Charges that weren't tried can be lower, as the film itself can trap further carriers. A bond is any contact within 0.45 Å of the covalent radii's sum that no third atom bridges at over 80°. Formation energies have the Fermi level at the method's own valence edge, and exchange atoms with Ge and double hcp La. They leave out what the glass itself gained, where undoing the defect shows a gain. If the Ge held all the change, its formal valence would be the charge plus 3. An atom's spin or share is that in its Voronoi cell.", "charges_tried": ["+1", "0", "−1"], "site": "1 of 6", "place_angstrom": [8.06, 4.83, 2.61], "bonds_of_the_La_that_was_there_in_r2scan": "O at 2.44, O at 2.45, O at 2.47, O at 2.50, O at 2.52, O at 2.59, O at 2.81 Å", "the_host_cells_atoms_by_number_of_bonds_in_r2scan": {"La": {"5": 2, "6": 22, "7": 17, "8": 1}, "O": {"3": 2, "4": 44, "5": 15, "6": 2}}, "structure_before_relaxing_made_from_the_r2scan_host": {"lattice_angstrom": [[12.027, 0.23, 0.23], [0.225, 12.414, -0.317], [0.245, -0.328, 12.133]], "positions_angstrom": {"La1": [8.21, 11.82, 6.51], "La2": [6.06, 0.1, 10.28], "La3": [2.31, 11.12, 9.7], "La4": [4.23, 10.18, 3.52], "La5": [5.82, 3.58, 11.82], "La6": [10.24, 11.91, 10.28], "La7": [2.68, 5.59, 10.48], "La8": [1.64, 2.22, 10.28], "La9": [10.46, 7.85, 5.32], "La10": [8.44, 8.94, 8.68], "La11": [3.69, 0.41, 1.14], "La12": [8.68, 6.9, 11.78], "La13": [6.08, 7.59, 5.55], "La14": [1.89, 1.33, 4.78], "La15": [4.69, 2.47, 7.89], "La16": [1.86, 6.72, 3.96], "La17": [10.92, 2.04, 8.06], "La18": [7.89, 3.05, 5.91], "La19": [10.48, 9.98, 0.78], "La20": [12.02, 8.44, 9.94], "La21": [5.65, 0.74, 4.33], "La22": [10.21, 0.74, 4.25], "La23": [6.44, 10.21, 0.36], "La24": [6.69, 5.4, 8.74], "La25": [4.8, 11.11, 6.89], "La26": [12.77, 10.44, 3.64], "La27": [10.15, 3.08, 11.61], "La28": [5.02, 7.0, 1.94], "La29": [11.16, 4.2, 4.68], "La30": [8.05, 9.98, 3.64], "La31": [2.45, 8.18, 7.1], "La32": [12.13, 0.87, 1.32], "La33": [2.09, 3.74, 1.67], "La34": [11.43, 6.48, 1.63], "La35": [10.75, 5.68, 8.29], "La36": [7.64, 1.15, 1.41], "La37": [1.79, 4.49, 6.97], "La38": [4.96, 8.41, 9.93], "La39": [-0.36, 10.62, 6.63], "La40": [4.68, 4.27, 4.52], "La41": [2.13, 8.89, 0.52], "O42": [6.67, 15.31, 3.55], "O43": [10.18, 0.83, 12.66], "O44": [6.18, 3.08, 9.66], "O45": [8.02, 11.68, 11.45], "O46": [12.71, 5.19, 3.24], "O47": [3.74, 9.72, 8.36], "O48": [10.08, 10.51, 5.04], "O49": [8.19, 8.41, 5.53], "O50": [3.61, -0.27, 5.23], "O51": [4.93, 5.98, 10.16], "O52": [11.24, 11.61, 2.31], "O53": [4.13, 9.05, 5.65], "O54": [0.99, 9.72, 8.24], "O55": [7.79, 3.27, 0.75], "O56": [0.81, 8.76, 5.38], "O57": [8.37, 9.17, 1.33], "O58": [9.26, 3.05, 3.93], "O59": [9.66, 4.15, 6.99], "O60": [2.84, 3.67, 8.86], "O61": [6.36, 1.2, 6.61], "O62": [0.34, 0.31, 9.21], "O63": [3.15, 6.08, 5.79], "O64": [12.26, -0.14, 5.5], "O65": [0.18, 1.83, 3.12], "O66": [6.65, 5.93, 0.74], "O67": [6.82, 10.91, 8.23], "O68": [5.76, 1.3, 12.34], "O69": [12.46, 2.97, 6.36], "O70": [11.65, 3.73, 9.54], "O71": [9.92, 6.11, 3.69], "O72": [10.47, 8.05, 7.76], "O73": [12.19, 3.25, 0.33], "O74": [6.25, 5.93, 3.83], "O75": [5.4, -0.7, 2.39], "O76": [9.75, 11.13, 8.1], "O77": [3.37, 2.08, 2.91], "O78": [2.57, 8.07, 10.4], "O79": [2.37, 11.26, 1.96], "O80": [3.37, 2.91, 5.96], "O81": [1.17, 6.3, 8.57], "O82": [11.95, 6.03, 6.03], "O83": [6.0, 8.74, 3.21], "O84": [3.52, 5.35, 2.78], "O85": [7.18, 8.46, 10.69], "O86": [1.92, 6.2, 12.65], "O87": [3.96, 0.41, 8.9], "O88": [8.23, 12.45, 3.33], "O89": [9.57, 5.42, 0.74], "O90": [2.79, 8.46, 2.81], "O91": [9.47, 1.61, 9.86], "O92": [2.41, 12.83, 11.41], "O93": [6.44, 10.93, 5.06], "O94": [6.06, 4.38, 6.74], "O95": [6.32, 7.57, 7.95], "O96": [8.83, 6.16, 9.56], "O97": [11.71, 8.67, 2.54], "O98": [3.4, 3.55, 11.76], "O99": [4.47, 8.76, 0.38], "O100": [9.95, 9.49, 10.46], "O101": [0.57, 10.22, 11.31], "O102": [11.13, 7.52, 11.95], "O103": [4.73, -1.43, 11.38], "O104": [9.4, 1.2, 6.42], "Ge105": [8.06, 4.83, 2.61]}}, "gap_in_hse06_ev": 4.92, "gap_in_r2scan_ev": 3.86, "levels": [{"charges": "+1/0", "above_valence_edge_in_hse06_ev": 4.06, "below_conduction_edge_in_hse06_ev": 0.86, "above_valence_edge_in_r2scan_ev": 3.25}, {"charges": "0/−1", "above_valence_edge_in_hse06_ev": 1.97, "below_conduction_edge_in_hse06_ev": 2.95, "above_valence_edge_in_r2scan_ev": 1.29}, {"charges": "+1/−1", "above_valence_edge_in_hse06_ev": 3.02, "below_conduction_edge_in_hse06_ev": 1.91, "above_valence_edge_in_r2scan_ev": 2.27}], "vertical_levels": [{"from_charge": "0", "to_charge": "+1", "above_valence_edge_in_hse06_ev": 0.15, "below_conduction_edge_in_hse06_ev": 4.77}, {"from_charge": "0", "to_charge": "−1", "above_valence_edge_in_hse06_ev": 3.28, "below_conduction_edge_in_hse06_ev": 1.64}, {"from_charge": "−1", "to_charge": "0", "above_valence_edge_in_hse06_ev": 0.75, "below_conduction_edge_in_hse06_ev": 4.17}], "u_by_charge_in_hse06_ev": {"0": -2.09}, "gained_by_the_glass_itself_in_hse06_ev": 0.16, "gained_by_the_glass_itself_in_r2scan_ev": 0.01, "states_in_hse06": [{"charge": "+1", "unpaired_electrons": 0, "lowest_of_the_charges_tried_at_fermi_levels": "below 3.02 eV", "formation_energy_in_r2scan_ev": 3.05, "correction_included_in_hse06_ev": -0.05, "bonds_of_the_added_Ge": "O at 1.76, O at 1.77, O at 1.78, O at 1.79 Å", "unpaired_electrons_tried_in_either_method": [0], "starts": {"HSE06": 1, "r²SCAN": 13}, "largest_force_ev_per_angstrom": 0.036, "relaxed_positions_of_atoms_that_moved_over_0.15_angstrom": {"La1": [8.3, 11.89, 6.64], "La3": [2.2, 11.2, 9.64], "La6": [10.34, 12.36, 10.25], "La7": [2.58, 5.67, 10.39], "La9": [10.64, 7.9, 5.66], "La10": [8.41, 8.9, 8.83], "La13": [6.12, 7.45, 5.6], "La16": [1.72, 6.62, 3.95], "La17": [10.96, 2.24, 7.92], "La18": [7.84, 3.23, 5.9], "La19": [10.12, 10.42, 0.55], "La21": [5.8, 0.52, 4.42], "La22": [10.22, 0.47, 4.27], "La24": [6.48, 5.54, 8.69], "La26": [12.65, 10.22, 3.64], "La27": [10.27, 3.42, 11.9], "La28": [5.11, 6.89, 1.81], "La29": [11.18, 4.09, 4.59], "La30": [8.13, 9.73, 3.72], "La33": [2.03, 3.94, 1.49], "La34": [11.43, 6.79, 1.44], "La35": [10.6, 5.67, 8.71], "La38": [4.89, 8.56, 9.96], "La39": [-0.21, 10.81, 6.78], "O42": [6.54, 15.09, 3.76], "O43": [10.12, 1.06, 12.8], "O44": [6.13, 3.21, 9.52], "O45": [8.17, 11.67, 11.54], "O46": [12.42, 5.22, 3.0], "O48": [9.99, 10.63, 5.21], "O49": [8.31, 8.04, 5.29], "O51": [4.61, 6.27, 9.76], "O55": [7.74, 3.55, 1.17], "O56": [0.8, 8.89, 5.59], "O58": [8.92, 3.9, 3.83], "O62": [0.35, 0.27, 8.84], "O64": [12.31, -0.27, 5.38], "O65": [-0.15, 1.77, 3.21], "O66": [6.34, 6.0, 0.08], "O69": [12.48, 2.95, 6.16], "O70": [12.16, 3.8, 9.09], "O71": [9.21, 5.73, 1.67], "O72": [10.48, 7.96, 7.99], "O74": [6.6, 5.5, 3.16], "O75": [5.25, -0.78, 2.46], "O76": [9.83, 11.26, 8.26], "O77": [2.97, 2.09, 2.71], "O78": [2.48, 8.31, 10.49], "O82": [12.0, 5.96, 5.79], "O83": [5.98, 8.55, 3.3], "O85": [7.09, 8.57, 10.75], "O88": [8.28, 12.32, 3.07], "O89": [10.47, 6.12, -0.91], "O90": [2.56, 8.5, 2.92], "O91": [9.82, 2.14, 10.07], "O93": [6.69, 10.86, 5.19], "O94": [6.16, 4.87, 6.4], "O95": [6.34, 7.79, 7.87], "O96": [8.48, 6.33, 9.45], "O97": [11.57, 8.1, 3.43], "O98": [3.39, 3.62, 11.62], "O100": [9.88, 8.95, 10.69], "O101": [0.1, 11.02, 11.08], "O102": [12.03, 8.54, 12.6], "O104": [9.4, 1.36, 6.28], "Ge105": [8.03, 4.71, 2.51]}}, {"charge": "0", "unpaired_electrons": 1, "carriers": "on or beside the defect", "formation_energy_in_r2scan_ev": 6.3, "bonds_of_the_added_Ge": "O at 1.77, O at 1.79, O at 1.81 Å", "atoms_with_most_spin": [{"atom": "Ge105", "spin": 0.54}, {"atom": "O71", "spin": 0.13, "from_the_added_atom_angstrom": 1.8, "bonds": "Ge at 1.77, La at 2.46, La at 2.62, La at 2.75 Å"}, {"atom": "O66", "spin": 0.12, "from_the_added_atom_angstrom": 1.8, "bonds": "Ge at 1.81, La at 2.44, La at 2.65, La at 2.71 Å"}, {"atom": "O55", "spin": 0.1, "from_the_added_atom_angstrom": 1.8, "bonds": "Ge at 1.79, La at 2.37, La at 2.62, La at 2.67 Å"}], "unpaired_electrons_tried_in_either_method": [1], "starts": {"HSE06": 1, "r²SCAN": 19}, "largest_force_ev_per_angstrom": 0.018, "relaxed_positions_of_atoms_that_moved_over_0.15_angstrom": {"La1": [8.3, 11.74, 6.61], "La2": [6.0, -0.04, 10.34], "La3": [2.19, 11.16, 9.61], "La5": [5.67, 3.56, 11.64], "La6": [10.32, 12.22, 10.2], "La8": [1.82, 2.24, 10.17], "La9": [10.64, 7.98, 5.63], "La12": [8.78, 7.0, 11.66], "La13": [6.12, 7.8, 5.56], "La15": [4.7, 2.42, 7.75], "La16": [1.67, 6.64, 3.96], "La17": [10.98, 2.19, 7.91], "La19": [10.16, 10.5, 0.56], "La20": [12.05, 8.35, 10.11], "La21": [5.85, 0.55, 4.35], "La23": [6.38, 10.1, 0.59], "La24": [6.54, 5.43, 8.63], "La26": [12.63, 10.29, 3.6], "La27": [10.4, 3.35, 11.56], "La28": [4.9, 6.99, 2.07], "La29": [11.15, 4.07, 4.55], "La30": [8.22, 9.82, 3.63], "La33": [1.97, 3.88, 1.56], "La34": [11.51, 6.84, 1.37], "La35": [10.64, 5.68, 8.56], "La39": [-0.2, 10.83, 6.74], "O42": [6.52, 15.11, 3.67], "O43": [10.18, 1.05, 12.68], "O45": [8.19, 11.66, 11.58], "O46": [12.39, 5.28, 2.98], "O49": [8.37, 8.13, 5.2], "O55": [7.82, 3.48, 0.59], "O56": [0.83, 8.93, 5.54], "O57": [8.52, 9.08, 1.32], "O58": [9.3, 2.84, 4.07], "O62": [0.35, 0.19, 8.75], "O63": [2.96, 6.11, 5.85], "O64": [12.36, -0.24, 5.35], "O69": [12.44, 2.97, 6.16], "O70": [11.97, 3.72, 9.39], "O71": [9.4, 5.58, 1.26], "O72": [10.41, 7.93, 7.97], "O73": [12.25, 3.23, 0.18], "O74": [5.82, 6.2, 4.03], "O75": [5.25, -0.68, 2.4], "O76": [9.8, 11.05, 8.25], "O77": [3.04, 2.07, 2.69], "O82": [11.91, 5.99, 5.85], "O83": [5.99, 8.91, 2.97], "O84": [3.36, 5.3, 2.81], "O88": [8.3, 12.27, 3.04], "O89": [10.73, 6.55, -1.07], "O91": [9.73, 1.93, 9.92], "O93": [6.65, 10.73, 5.18], "O96": [8.55, 6.1, 9.52], "O97": [11.6, 8.14, 3.39], "O100": [9.9, 9.03, 10.68], "O101": [0.15, 11.01, 11.05], "O102": [12.11, 8.64, 12.63], "O103": [4.79, -1.51, 11.49], "Ge105": [7.84, 4.88, 1.71]}}, {"charge": "−1", "unpaired_electrons": 0, "carriers": "on or beside the defect", "lowest_of_the_charges_tried_at_fermi_levels": "above 3.02 eV", "formation_energy_in_r2scan_ev": 7.59, "correction_included_in_hse06_ev": 0.17, "bonds_of_the_added_Ge": "O at 1.87, O at 1.91, O at 1.95 Å", "unpaired_electrons_tried_in_either_method": [0, 2], "starts": {"HSE06": 1, "r²SCAN": 42}, "largest_force_ev_per_angstrom": 0.034, "relaxed_positions_of_atoms_that_moved_over_0.15_angstrom": {"La1": [8.29, 11.7, 6.63], "La2": [6.01, -0.03, 10.36], "La3": [2.18, 11.16, 9.62], "La5": [5.74, 3.58, 11.68], "La6": [10.31, 12.2, 10.21], "La8": [1.82, 2.24, 10.18], "La9": [10.64, 7.94, 5.65], "La10": [8.44, 8.93, 8.86], "La13": [6.12, 7.88, 5.61], "La16": [1.68, 6.62, 3.96], "La17": [10.98, 2.18, 7.92], "La19": [10.15, 10.49, 0.58], "La20": [12.04, 8.35, 10.13], "La21": [5.86, 0.5, 4.37], "La23": [6.39, 10.1, 0.61], "La24": [6.52, 5.44, 8.64], "La26": [12.62, 10.25, 3.61], "La27": [10.33, 3.32, 11.64], "La29": [11.13, 4.04, 4.54], "La30": [8.25, 9.79, 3.63], "La33": [1.99, 3.89, 1.54], "La34": [11.48, 6.82, 1.37], "La35": [10.63, 5.66, 8.59], "La36": [7.71, 1.3, 1.4], "La39": [-0.21, 10.81, 6.75], "O42": [6.47, 15.06, 3.75], "O43": [10.17, 1.05, 12.7], "O45": [8.18, 11.69, 11.59], "O46": [12.38, 5.25, 2.97], "O49": [8.38, 8.11, 5.21], "O55": [7.82, 3.48, 0.58], "O56": [0.81, 8.9, 5.55], "O57": [8.53, 9.05, 1.33], "O58": [9.29, 2.74, 4.12], "O61": [6.42, 1.03, 6.69], "O62": [0.36, 0.18, 8.75], "O63": [2.92, 6.1, 5.86], "O64": [12.37, -0.27, 5.37], "O65": [0.03, 1.81, 3.15], "O69": [12.42, 2.95, 6.14], "O70": [12.02, 3.73, 9.31], "O71": [9.44, 5.54, 1.1], "O72": [10.41, 7.92, 7.99], "O73": [12.24, 3.23, 0.19], "O74": [5.69, 6.3, 4.14], "O75": [5.23, -0.69, 2.41], "O76": [9.8, 11.03, 8.26], "O77": [2.97, 2.04, 2.65], "O78": [2.55, 8.22, 10.45], "O82": [11.89, 5.95, 5.85], "O83": [6.01, 8.93, 2.95], "O88": [8.29, 12.22, 3.04], "O89": [10.75, 6.61, -1.14], "O91": [9.73, 1.91, 9.93], "O93": [6.65, 10.66, 5.21], "O96": [8.53, 6.08, 9.52], "O97": [11.58, 8.11, 3.41], "O100": [9.9, 9.09, 10.68], "O101": [0.15, 11.01, 11.06], "O102": [12.1, 8.64, 12.65], "O103": [4.8, -1.51, 11.49], "O104": [9.44, 1.07, 6.5], "Ge105": [7.87, 4.88, 1.86]}}]}